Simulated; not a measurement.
{"series": "Rh(EtCp)(chd)* → Rh(cyclo[C(CHCH3)CHCHCHCH])(chd)* + H* (EtCp is ethylcyclopentadienyl, C7H9) (chd is 1,3-cyclohexadiene, C6H8), on the clean faces of conductors", "what_changes": "the face", "about": "These values are gathered from the members' own records, and the series may have further members that aren't given here. A pair of members is compared in the methods that have both. The methods disagree on it if two put it in opposite orders, each by more than any stated margin, and it's otherwise too close to tell if one is within that margin. Signs are counted likewise. A percentage is null where the mean size is within the margin. Agreement between methods doesn't show that they're right.", "quantities": [{"quantity": "the reaction's energy, in eV", "methods_and_checks": ["Plane-wave PAW DFT. rev-vdW-DF2 made the structures and vibrations, from starts that learned potentials proposed, and r²SCAN+rVV10, optB88-vdW and RPBE are single points on those structures. optB88-vdW is close kin to rev-vdW-DF2, so their agreement shows little, and RPBE has no dispersion, so it binds large fragments too weakly. A star marks what is adsorbed. Each fragment is alone in its cell on a clean face, where a film that grows is crowded and rough. Energies are electronic, with no zero-point energy unless they say so. Against 9 binding energies of H, O and small molecules on Ru, Rh and Ir, derived from measurements, the mean absolute error was 0.33 eV (29% of the mean size) in rev-vdW-DF2, 0.49 (43%) in r²SCAN+rVV10, 0.33 (29%) in optB88-vdW and 0.29 (25%) in RPBE. In rev-vdW-DF2, all of them were too strong. RPBE's error is mostly that of NH₃ and two alkanes, which it binds too weakly or not at all. In rev-vdW-DF2, 7 differences between them of over 0.2 eV (0.61 on average) were 25% off, and 100% had the right sign. So rev-vdW-DF2 missed our pass mark (0.2 eV and 25%, with differences under 50% off and 85% right in sign). Trends between faces are barely tested. No measured case had a halogen, a precursor or a large ligand, or was on Mo or a compound. In all 26 whole reactions that were checked against tabulated enthalpies (of metal halides, carbonyls and RuO₄), all four methods put the way from the gaseous precursor to the film too far uphill, by a mean 1.6 to 1.9 eV a molecule (47% to 57% of the mean size). Their spread doesn't show this error, and how it's shared among the steps is unknown."], "members": [{"member": "Rh(100)", "note": "Rh(EtCp)(chd)* is taken as it lands from the gas, with no full bond from its Rh to the slab. A form with one may be much lower, and may be the one in which it lands on another face. Rh(cyclo[C(CHCH3)CHCHCHCH])(chd)* has a ring that lies on the slab, and holds its Rh by only one carbon, so it's well on the way to splitting.", "rev-vdW-DF2": -3.17, "r²SCAN+rVV10": -3.58, "optB88-vdW": -3.04, "RPBE": -1.83}, {"member": "Rh(111)", "note": "Rh(EtCp)(chd)* is taken as it lands from the gas, with no full bond from its Rh to the slab. A form with one may be much lower, and may be the one in which it lands on another face. Rh(cyclo[C(CHCH3)CHCHCHCH])(chd)* has a ring that lies on the slab, and holds its Rh by only one carbon, so it's well on the way to splitting.", "rev-vdW-DF2": -2.14, "r²SCAN+rVV10": -2.43, "optB88-vdW": -2.07, "RPBE": -0.86}, {"member": "Rh(211)", "note": "Rh(EtCp)(chd)* has a ring that lies on the slab, and holds its Rh by only one carbon, so it's well on the way to splitting. Rh(cyclo[C(CHCH3)CHCHCHCH])(chd)* has a ring that lies on the slab, and holds its Rh by only one carbon, so it's well on the way to splitting.", "rev-vdW-DF2": -1.35, "r²SCAN+rVV10": -1.49, "optB88-vdW": -1.35, "RPBE": -1.24}], "agreement": {"margin": 0.05, "all methods but RPBE": {"on_each_member's_sign": {"agree": 3, "disagree": 0}, "on_each_pair's_order": {"agree": 3, "disagree": 0}}, "all methods": {"on_each_member's_sign": {"agree": 3, "disagree": 0}, "on_each_pair's_order": {"agree": 2, "disagree": 1}}, "r²SCAN+rVV10 against rev-vdW-DF2": {"on_each_member's_sign": {"agree": 3, "disagree": 0}, "on_each_pair's_order": {"agree": 3, "disagree": 0}, "mean_difference": -0.28, "mean_absolute_difference_as_percent_of_the_mean_size": 12.6, "mean_absolute_difference_in_changes_between_members_as_percent_of_their_mean_size": 14.8}, "optB88-vdW against rev-vdW-DF2": {"on_each_member's_sign": {"agree": 3, "disagree": 0}, "on_each_pair's_order": {"agree": 3, "disagree": 0}, "mean_difference": 0.0667, "mean_absolute_difference_as_percent_of_the_mean_size": 3.0, "mean_absolute_difference_in_changes_between_members_as_percent_of_their_mean_size": 7.1}, "RPBE against rev-vdW-DF2": {"on_each_member's_sign": {"agree": 3, "disagree": 0}, "on_each_pair's_order": {"agree": 2, "disagree": 1}, "mean_difference": 0.91, "mean_absolute_difference_as_percent_of_the_mean_size": 41.0, "mean_absolute_difference_in_changes_between_members_as_percent_of_their_mean_size": 67.6}}}, {"quantity": "the barrier, as the rise from the reactants to the highest of them, the top and the products, in eV", "methods_and_checks": ["Plane-wave PAW DFT. rev-vdW-DF2 made the structures and vibrations, from starts that learned potentials proposed, and r²SCAN+rVV10, optB88-vdW and RPBE are single points on those structures. optB88-vdW is close kin to rev-vdW-DF2, so their agreement shows little, and RPBE has no dispersion, so it binds large fragments too weakly. A star marks what is adsorbed. Each fragment is alone in its cell on a clean face, where a film that grows is crowded and rough. Energies are electronic, with no zero-point energy unless they say so. Against 15 barriers of small molecules on Ru, Rh, Ir and NiAl, derived from measurements (three are those of functionals that match molecular beams, one of them RPBE), the mean absolute error was 0.41 eV (46% of the mean size) in rev-vdW-DF2, 0.50 (55%) in r²SCAN+rVV10, 0.35 (39%) in optB88-vdW and 0.16 (18%) in RPBE. On average rev-vdW-DF2 put the 7 from the gas 0.56 eV (77%) too low, the 5 splittings on the surface 0.29 eV (31%) too low and the 3 recombinations 0.28 eV (22%) too high. In rev-vdW-DF2, 29 differences between them of over 0.2 eV (0.87 on average) were 58% off, and 86% had the right sign. So rev-vdW-DF2 missed our pass mark (0.2 eV and 25%, with differences under 50% off and 85% right in sign). RPBE met it. Trends between faces are barely tested. No measured case had a halogen, a precursor or a large ligand, or was on Mo or a silicide. In all 26 whole reactions that were checked against tabulated enthalpies (of metal halides, carbonyls and RuO₄), all four methods put the way from the gaseous precursor to the film too far uphill, by a mean 1.6 to 1.9 eV a molecule (47% to 57% of the mean size). Their spread doesn't show this error, and how it's shared among the steps is unknown."], "members": [{"member": "Rh(100)", "note": "Rh(EtCp)(chd)* is taken as it lands from the gas, with no full bond from its Rh to the slab. A form with one may be much lower, and may be the one in which it lands on another face. Rh(cyclo[C(CHCH3)CHCHCHCH])(chd)* has a ring that lies on the slab, and holds its Rh by only one carbon, so it's well on the way to splitting.", "rev-vdW-DF2": 0.27, "r²SCAN+rVV10": 0.23, "optB88-vdW": 0.35, "RPBE": 0.38}, {"member": "Rh(111)", "note": "Rh(EtCp)(chd)* is taken as it lands from the gas, with no full bond from its Rh to the slab. A form with one may be much lower, and may be the one in which it lands on another face. Rh(cyclo[C(CHCH3)CHCHCHCH])(chd)* has a ring that lies on the slab, and holds its Rh by only one carbon, so it's well on the way to splitting.", "rev-vdW-DF2": 0.36, "r²SCAN+rVV10": 0.32, "optB88-vdW": 0.45, "RPBE": 0.55}, {"member": "Rh(211)", "note": "Rh(EtCp)(chd)* has a ring that lies on the slab, and holds its Rh by only one carbon, so it's well on the way to splitting. Rh(cyclo[C(CHCH3)CHCHCHCH])(chd)* has a ring that lies on the slab, and holds its Rh by only one carbon, so it's well on the way to splitting.", "rev-vdW-DF2": 0.74, "r²SCAN+rVV10": 0.72, "optB88-vdW": 0.81, "RPBE": 0.87}], "agreement": {"margin": 0.05, "all methods but RPBE": {"on_each_member's_sign": {"agree": 3, "disagree": 0}, "on_each_pair's_order": {"agree": 3, "disagree": 0}}, "all methods": {"on_each_member's_sign": {"agree": 3, "disagree": 0}, "on_each_pair's_order": {"agree": 3, "disagree": 0}}, "r²SCAN+rVV10 against rev-vdW-DF2": {"on_each_member's_sign": {"agree": 3, "disagree": 0}, "on_each_pair's_order": {"agree": 3, "disagree": 0}, "mean_difference": -0.0333, "mean_absolute_difference_as_percent_of_the_mean_size": 7.3, "mean_absolute_difference_in_changes_between_members_as_percent_of_their_mean_size": 4.3}, "optB88-vdW against rev-vdW-DF2": {"on_each_member's_sign": {"agree": 3, "disagree": 0}, "on_each_pair's_order": {"agree": 3, "disagree": 0}, "mean_difference": 0.08, "mean_absolute_difference_as_percent_of_the_mean_size": 17.5, "mean_absolute_difference_in_changes_between_members_as_percent_of_their_mean_size": 4.3}, "RPBE against rev-vdW-DF2": {"on_each_member's_sign": {"agree": 3, "disagree": 0}, "on_each_pair's_order": {"agree": 3, "disagree": 0}, "mean_difference": 0.143, "mean_absolute_difference_as_percent_of_the_mean_size": 31.4, "mean_absolute_difference_in_changes_between_members_as_percent_of_their_mean_size": 17.0}}}]}